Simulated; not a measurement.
{"reaction": "Mn(iPrCp)2 → Mn(iPrCp) + iPrCp", "what": "Loss of iPrCp from bis(isopropylcyclopentadienyl)manganese as a radical, in the gas", "ligands": {"iPrCp": "isopropylcyclopentadienyl"}, "about": "Each species is calculated as one uncharged molecule in vacuum, in its lowest form found, whatever its form in a real solid, liquid or vapour. Molecules are chosen to fill series, and some have never been made.", "series": ["Loss of iPrCp from M(iPrCp)2 as a radical, in the gas", "Loss of X from MnX2 as a radical, in the gas"], "method": {"program": "The DFT code, in Gaussian basis sets, with all electrons and scalar relativity (X2C).", "structures": "Shapes, conformers and spins were searched with the learned potential OrbMol-v2. The lowest few of each spin were then relaxed in PBE0-D3(BJ), which also gave the harmonic vibrations. That used x2c-TZVPPall on C and H, and the energies' basis on other atoms.", "energies": "Single points on those structures, each with a search for lower electronic states, in x2c-TZVPPall (quadruple zeta from K on) with added diffuse functions, and with no counterpoise correction. Open shells are unrestricted, and so is a singlet where that lowers it. Each species has the spin that is lowest in ωB97M-V, which is the main method. ωB97M(2) is a double hybrid. Its second-order term can fail badly for a partly filled d shell, above all in the first row.", "thermal_terms": "An ideal gas at 1 bar, of rigid rotors with PBE0-D3(BJ)'s unscaled harmonic vibrations. The entropy of modes under about 100 cm⁻¹ is damped by Grimme's formula. Only one conformer counts, so entropies and free energies of floppy molecules are rough. All the methods share these terms, and the spin–orbit shift.", "charges_and_bond_orders": "Intrinsic charges and spin populations come from the DFT code's own form of intrinsic atomic orbitals, and bond orders are Wiberg–Mayer indices in similar orbitals.", "spin_orbit_coupling": "Only degenerate radicals' first-order lowering is counted, from their PBE0 orbitals, or for a free atom from the DFT code's built-in PBE atom."}, "check_against_measurements": "This reaction counts as unchecked, as the check had too few cases like it. On 30 measured transition metals' bond enthalpies (nearly all to F, Cl or methyl, and none of them to Zr or Hf), ωB97M-V is off by a mean of 18 kJ/mol (4.8%), and passes the marks that were set beforehand.", "check_of_the_search": "Of 139 random reactions that were searched again, with 2.5 times the effort and other random starts, 0 of 263 species and 2 of 32 saddles came out over 4 kJ/mol lower. The largest fall in a barrier was 41 kJ/mol (13%). The reaction enthalpies moved by a mean of 0.1 kJ/mol (0.04%). That leaves out 1 whose repeat hadn't ended.", "doubts": ["Some of these results are doubtful; see the notes after them."], "products_less_reactants": {"enthalpy_at_298_K_kJ_per_mol": {"ωB97M-V": 309.9, "PBE0-D3(BJ)": 254.2, "r²SCAN-D4": 294.3, "ωB97M(2)": 406.1}, "agreement": "The 4 values agree on its sign. They span 152 kJ/mol, or 49% of ωB97M-V's.", "its_parts_kJ_per_mol": {"ωB97M-V electronic energy": 323.8, "spin–orbit shift": 0.0, "PBE0-D3(BJ) zero-point energy": -17.4, "heating to 298 K": 3.5}, "PBE0-D3(BJ)_entropy_at_298_K_J_per_mol_K": 253, "ωB97M-V_Gibbs_energy_at_1_bar_kJ_per_mol": {"298 K": 235, "500 K": 182, "700 K": 129}, "D3(BJ)_dispersion's_part_of_PBE0's_value_kJ_per_mol": 24.0}, "the_broken_bond_in_PBE0-D3(BJ)": {"ligand": "iPrCp", "binds": "by 5 of its 5 possible donor atoms", "distances_Å": {"Mn–C": [2.065, 2.089, 2.095, 2.142, 2.16]}, "sum_of_those_bonds'_orders": 1.43, "ligand's_intrinsic_charge_e": -0.42, "ligand's_Bader_charge_e": -0.46, "electronic_energy_to_part_the_unrelaxed_fragments_kJ_per_mol": 362, "their_relaxation_afterwards_kJ_per_mol": {"the rest": -75, "the ligand": -20}}, "ceilings_on_the_rate": {"method": "A rough ceiling, as no path was searched: the equilibrium constant, times the rate at which the two products would rejoin if every collision of hard spheres 5 Å across did so, and at most kT/h. A barrier to rejoining, a change of spin or the need to line up makes the real rate lower, perhaps by powers of ten. It's the forward rate alone, in the high-pressure limit, so a small molecule at a reactor's pressure can be far slower, and a surface far faster. The rates aren't checked against measurements, and an error of 10 kJ/mol changes one 8-fold at 300 °C. The methods share their entropies, whose error can be tenfold too, and isn't in the spread.", "200 °C": {"log10_of_the_rate_per_s": {"ωB97M-V": -11.2, "PBE0-D3(BJ)": -5.0, "r²SCAN-D4": -9.5, "ωB97M(2)": -21.8}, "spread_across_methods_in_powers_of_ten": 16.8, "in_ωB97M-V": {"set_by": "the products' parting", "ΔH_kJ_per_mol": 309, "log10_of_the_prefactor_of_exp(−ΔH/RT)_per_s": 23.0}}, "300 °C": {"log10_of_the_rate_per_s": {"ωB97M-V": -5.2, "PBE0-D3(BJ)": -0.1, "r²SCAN-D4": -3.8, "ωB97M(2)": -14.0}, "spread_across_methods_in_powers_of_ten": 13.8, "in_ωB97M-V": {"set_by": "the products' parting", "ΔH_kJ_per_mol": 309, "log10_of_the_prefactor_of_exp(−ΔH/RT)_per_s": 22.9}}, "400 °C": {"log10_of_the_rate_per_s": {"ωB97M-V": -1.0, "PBE0-D3(BJ)": 3.3, "r²SCAN-D4": 0.2, "ωB97M(2)": -8.5}, "spread_across_methods_in_powers_of_ten": 11.8, "in_ωB97M-V": {"set_by": "the products' parting", "ΔH_kJ_per_mol": 308, "log10_of_the_prefactor_of_exp(−ΔH/RT)_per_s": 22.9}}}, "species": [{"species": "Mn(iPrCp)2", "name": "bis(isopropylcyclopentadienyl)manganese", "formula": "C16H22Mn", "spin": "doublet", "⟨S²⟩_in_ωB97M-V": 0.759, "spins_tried": ["doublet", "quartet", "sextet"], "electronic_energies_of_other_low_spins_over_this_one_kJ_per_mol": {"sextet": {"ωB97M-V": 9.5, "PBE0-D3(BJ)": -19.8, "r²SCAN-D4": 33.5, "ωB97M(2)": 118.3}}, "starts_relaxed": {"by the learned potential": 78, "by DFT, until clearly higher": 6}, "in_PBE0-D3(BJ)": {"bonds_to_the_centre": [{"ligand": "iPrCp", "count": 2, "binds": "by 5 of its 5 possible donor atoms", "distances_Å": {"Mn–C": [2.065, 2.089, 2.095, 2.142, 2.16]}, "sum_of_those_bonds'_orders": 1.43, "ligand's_intrinsic_charge_e": -0.42}], "angles_degrees": {"iPrCp–Mn–iPrCp": [180]}, "centre's_charge_e": {"intrinsic": 0.84, "Bader": 0.93}, "centre's_intrinsic_spin_population": 1.07, "dipole_moment_D": 0.79, "highest_filled_level_eV": -5.18, "orbital_gap_eV": 4.13, "zero_point_energy_kJ_per_mol": 888.4, "entropy_at_298_K_J_per_mol_K": 544, "strongest_harmonic_infrared_bands_[cm⁻¹,km/mol]": [[809, 46], [1493, 21], [3044, 125], [3119, 96], [3128, 101]], "atoms_Å": "Mn 0.000 0.000 0.000; C -0.345 -0.571 2.036; C -1.110 0.583 1.758; C -1.065 1.897 2.481; C -2.245 2.003 3.446; C 0.249 2.121 3.212; C -1.966 0.269 0.671; C -1.735 -1.082 0.285; C -0.719 -1.599 1.136; H 0.435 -0.642 2.778; H -1.177 2.688 1.731; H -2.181 1.228 4.212; H -3.195 1.879 2.924; H -2.252 2.975 3.945; H 1.102 2.012 2.539; H 0.280 3.120 3.650; H 0.371 1.402 4.026; H -2.679 0.946 0.222; H -2.249 -1.620 -0.496; H -0.303 -2.594 1.105; C 1.939 0.737 -0.294; C 1.050 1.648 -0.921; C 0.930 3.109 -0.601; C 2.087 3.879 -1.237; C -0.406 3.696 -1.028; C 0.335 0.926 -1.902; C 0.774 -0.420 -1.895; C 1.779 -0.544 -0.896; H 2.627 0.984 0.502; H 1.018 3.215 0.485; H 2.039 4.938 -0.974; H 3.051 3.487 -0.909; H 2.046 3.797 -2.326; H -0.507 3.686 -2.116; H -1.240 3.131 -0.608; H -0.491 4.733 -0.701; H -0.453 1.324 -2.522; H 0.406 -1.208 -2.533; H 2.332 -1.438 -0.653"}}, {"species": "Mn(iPrCp)", "name": "(isopropylcyclopentadienyl)manganese", "formula": "C8H11Mn", "spin": "septet", "⟨S²⟩_in_ωB97M-V": 12.006, "spins_tried": ["singlet", "triplet", "quintet", "septet"], "electronic_energies_of_other_low_spins_over_this_one_kJ_per_mol": {"broken-symmetry quintet (a mixture of spins, with ⟨S²⟩ = 6.92 in ωB97M-V)": {"ωB97M-V": 44.3, "PBE0-D3(BJ)": 86.0, "r²SCAN-D4": 107.5, "ωB97M(2)": 82.6}}, "starts_relaxed": {"by the learned potential": 56, "by DFT, until clearly higher": 6}, "in_PBE0-D3(BJ)": {"bonds_to_the_centre": [{"ligand": "iPrCp", "count": 1, "binds": "by 5 of its 5 possible donor atoms", "distances_Å": {"Mn–C": [2.371, 2.376, 2.377, 2.382, 2.398]}, "sum_of_those_bonds'_orders": 0.64, "ligand's_intrinsic_charge_e": -0.77}], "centre's_charge_e": {"intrinsic": 0.77, "Bader": 0.6}, "centre's_intrinsic_spin_population": 5.74, "dipole_moment_D": 0.58, "highest_filled_level_eV": -4.92, "orbital_gap_eV": 3.56, "zero_point_energy_kJ_per_mol": 440.0, "entropy_at_298_K_J_per_mol_K": 420, "strongest_harmonic_infrared_bands_[cm⁻¹,km/mol]": [[288, 30], [793, 108], [853, 33], [3040, 60], [3118, 90]], "atoms_Å": "Mn 0.000 0.000 0.000; C 1.979 1.096 0.731; C 2.384 0.132 -0.226; C 3.112 0.382 -1.515; C 4.613 0.510 -1.256; C 2.590 1.603 -2.261; C 2.068 -1.141 0.309; C 1.483 -0.966 1.586; C 1.428 0.420 1.846; H 2.086 2.166 0.636; H 2.957 -0.496 -2.152; H 5.161 0.632 -2.194; H 4.818 1.378 -0.627; H 5.000 -0.372 -0.744; H 3.126 1.739 -3.202; H 2.729 2.512 -1.671; H 1.525 1.510 -2.486; H 2.262 -2.087 -0.176; H 1.140 -1.751 2.242; H 1.035 0.885 2.738"}}, {"species": "iPrCp", "name": "isopropylcyclopentadienyl radical", "formula": "C8H11", "smiles": "CC(C)C1=CC=C[CH]1", "spin": "doublet", "⟨S²⟩_in_ωB97M-V": 0.766}], "notes_on_the_results": {"doubts": ["Without the double hybrid the functionals' values of the reaction energy still span 56 kJ/mol, and no CCSD(T) decides between them.", "The reaction energy by ωB97M(2) lies 96 kJ/mol outside the range of ωB97M-V, PBE0-D3(BJ) and r²SCAN-D4. Either side may be wrong, as where one determinant describes a species badly.", "The methods disagree on the spin of Mn(iPrCp)2: the sextet is lower in PBE0-D3(BJ). Every value is for the doublet."]}, "run_times": ["search over shapes, conformers and spins, with the learned potential OrbMol-v2, 3 runs (19 to 39 atoms): 40 to 893 s each on 4 vCPUs (AMD EPYC).", "PBE0-D3(BJ) relaxations and vibrations, in the DFT code (39 atoms): 4,529 s on 16 vCPUs (AMD EPYC).", "single points in four functionals, with PBE0's charges and bond orders, in the DFT code, 2 runs (39 atoms): 424 to 1,148 s each on 16 vCPUs (AMD EPYC).", "PBE0-D3(BJ) relaxations and vibrations, in the DFT code, 2 runs (19 to 20 atoms): 66 to 1,726 s each on 8 vCPUs (AMD EPYC).", "single points in four functionals, with PBE0's charges and bond orders, in the DFT code, 3 runs (19 to 20 atoms): 61 to 557 s each on 8 vCPUs (AMD EPYC).", "PBE0-D3(BJ) single points of the two unrelaxed fragments, in the DFT code (20 atoms): 14 s on 16 vCPUs (AMD EPYC)."]}